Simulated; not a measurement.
{"formula": "C15H13Br2MnN3", "space_group": "P-1", "property": "magnetocrystalline anisotropy and orbital moments", "method": {"name": "r²SCAN with spin–orbit coupling, in the projected form, by second variation", "program": "dft", "known_error": "On insulators with first-row d³ or high-spin d⁵ ions in our tests, it missed the measured anisotropy by up to 0.35 meV per magnetic atom. On eight of those in the DFT code, second variation missed by up to 0.13 meV, which was half of that crystal's measured value, and gave the wrong sign for one with a tiny anisotropy. r²SCAN has no unique form for spins that can tilt. On 60 random magnets with small cells, in the DFT code but with older PAW data and coarser k-meshes, the spin–orbit part in its multicollinear form, which we trust less, differed from the projected form's by a median of 21%, and had the other sign for 6. In the projected form, second variation came within 10% of self-consistent runs for 56 of the 58 of those that had both."}, "notes": ["The anisotropy is for 0 K, and includes the dipolar energy. We haven't tested the orbital moments against measurements.", "The remaining notes are on the crystal's structure and ground state.", "Without a U, the gap in r²SCAN+rVV10 of a compound with moments on an open d shell can be several times too narrow.", "r²SCAN+rVV10 can choose the wrong magnetic order, or give one to a crystal that really has none."], "values": {"anisotropy_constant_MJ_per_m3": 0.014, "anisotropy_energy_meV_per_magnetic_atom": 0.033, "easy_axis": "[1 0.33 0.22]", "hard_axis": "[−0.14 1 0.41]", "direction_is_clear_of_the_known_error": false, "orbital_moments_μB": {"spins along [1 0.33 0.22]": {"Mn": 0.009}, "spins along [0.26 −0.14 1]": {"Mn": 0.008}}}, "structure": {"cell": {"a": 8.802, "b": 9.824, "c": 9.744, "alpha": 103.35, "beta": 109.67, "gamma": 97.33}, "sites": [["N", "2i", 0.0209, 0.0049, 0.2181], ["N", "2i", 0.0211, 0.2905, 0.2805], ["N", "2i", 0.329, 0.2579, 0.4554], ["H", "2i", 0.0131, 0.0992, 0.7853], ["H", "2i", 0.0179, 0.6194, 0.6814], ["H", "2i", 0.0364, 0.406, 0.0605], ["H", "2i", 0.124, 0.0148, 0.1921], ["H", "2i", 0.2456, 0.1637, 0.0258], ["H", "2i", 0.2441, 0.6467, 0.905], ["H", "2i", 0.259, 0.7075, 0.3876], ["H", "2i", 0.2865, 0.4918, 0.0155], ["H", "2i", 0.267, 0.5931, 0.5923], ["H", "2i", 0.4782, 0.0796, 0.1862], ["H", "2i", 0.436, 0.5193, 0.8122], ["H", "2i", 0.48, 0.822, 0.1254], ["H", "2i", 0.4752, 0.1947, 0.6307], ["Mn", "2i", 0.0874, 0.1617, 0.4597], ["C", "2i", 0.1107, 0.9525, 0.8838], ["C", "2i", 0.1121, 0.8066, 0.8508], ["C", "2i", 0.1564, 0.3979, 0.1342], ["C", "2i", 0.1666, 0.3374, 0.2502], ["C", "2i", 0.2434, 0.0501, 0.0045], ["C", "2i", 0.2444, 0.76, 0.9375], ["C", "2i", 0.2992, 0.4477, 0.1096], ["C", "2i", 0.3218, 0.3227, 0.3447], ["C", "2i", 0.3741, 0.003, 0.0934], ["C", "2i", 0.375, 0.8577, 0.0596], ["C", "2i", 0.3751, 0.6977, 0.4659], ["C", "2i", 0.3796, 0.6353, 0.5788], ["C", "2i", 0.4521, 0.4385, 0.2022], ["C", "2i", 0.4668, 0.3759, 0.3213], ["C", "2i", 0.4756, 0.2488, 0.5455], ["Br", "2i", 0.0894, 0.3675, 0.6839], ["Br", "2i", 0.2197, 0.9787, 0.5897]], "relaxed_in": "r²SCAN+rVV10", "starting_structure": "a measured one from the Crystallography Open Database"}, "ground_state": {"method": "r²SCAN+rVV10", "program": "dft", "energy_above_hull_meV_per_atom": 176, "magnetic_order": "antiferromagnetic"}, "notes_on_the_results": {"notes": ["In the calculated order, spins are opposed in all of the Mn–Mn pairs at 3.71 Å. The real crystal's pattern can be another.", "Spin–orbit coupling is added to the collinear state by second variation. In r²SCAN the spin moments within atomic spheres are Mn ±4.22 μB. Without spin–orbit coupling, and on a rough k-mesh, the gap is about 1.8 eV.", "The easiest direction comes out as [1 0.33 0.22]. Spins along [0.26 −0.14 1] cost 0.0329 meV per magnetic atom more, and along [−0.14 1 0.41], the hardest, 0.1505. The barrier between the first two is K = 0.0140 MJ/m³. K is less than semilocal functionals usually miss by in an insulator, so which direction is easier isn't settled.", "In meV per magnetic atom, the energy along [0.26 −0.14 1] less that along [1 0.33 0.22] is made of +0.0338 from spin–orbit coupling in second variation and −0.0009 from the dipolar fields between the atoms (without a sample's shape). Half the change in each element's spin–orbit energy is N +0.0008, H +0.0000, Mn +0.0192, C +0.0003, Br +0.0136. That splits what two elements cause together equally between them, and would add up to the first part if second order were exact.", "Orbital moments are means over a site's atoms, projected on orthogonalised (Löwdin) atomic orbitals, in second variation, and positive where parallel to the atom's spin.", "The dipolar part is summed over the spin density of the run without spin–orbit coupling. It leaves out each atom's field on itself, taking an atom to be all the points that lie nearest to it. With touching spheres as the atoms, it would be −0.0005 meV per magnetic atom, in place of −0.0009.", "In its projected form, r²SCAN sees the spin density only along the direction that is being tested, so a tilt of the spins away from that direction has no exchange field.", "The finest k-mesh has 144 points, with a smearing of 0.05 eV. The directions are compared by their free energies at that smearing. The PAW data and the cutoff, of 561 eV, are the defaults of the DFT code."]}, "run_times": {"this_property": ["r²SCAN single point (68 atoms, 18 k-points, spin-polarised): 60 s on 8 vCPUs (Intel Xeon).", "NumPy and SciPy, dipolar sum over the spin density: 92 s on 8 vCPUs (Intel Xeon).", "r²SCAN single point with force-theorem magnetic anisotropy, continued from the converged state, 2 runs (68 atoms, 18 k-points, spin-polarised): 2.4 min and 7.7 min (144-point k-mesh for the non-self-consistent bands) on 8 vCPUs (Intel Xeon).", "Together these used 1.7 vCPU-hours."]}}